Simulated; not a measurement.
{"material": "amorphous SiO₂/largely crystalline HfO₂ with an oxide layer of 50% Al and 50% Ta, at 10.9×10¹⁴ cations/cm²", "family": "thinner and thicker dipole layers between amorphous silica and largely crystalline hafnia", "design": {"dopant": "Ta", "codopant": "Al", "share": 50, "cations": 12}, "added_cations_1e14_per_cm2": {"Al": 5.44, "Ta": 5.44}, "method": "Learned potentials made this structure. NEP89 quenched the two films, and PET-MAD relaxed them, and then, with every mass set to 25 u, melted the middle of the stack at 5000 K, held it at 3200 K for 4.5 ps, cooled it to 1400 K in 9 ps and then to 100 K, and relaxed it. r²SCAN at 500 eV (PAW, Γ point, dipole correction) then relaxed it for up to 12 steps, towards 0.12 eV/Å. Atoms tagged 0 stayed where the potentials put them, and those tagged 2 moved as one body. The undoped stacks' and crystalline oxides' values were calculated beforehand in the DFT code, with the same PAW files. A threshold shift is the vacuum step of a blank, which is the same stack with a layer of HfO₂, less this stack's. The blank's layer has as many cations as this one. What HSE06 adds to the blank is taken from a blank with eight. No cell was tested for whether bonds still join the silica to the hafnia.", "check_against_measurements": "At this dose the method failed its check. With La, Al and Y, mean shifts from the blank were 0.37 V off, where predicting no shift gives 0.29, though the three came out in the measured order. From the stack with no layer, which wasn't the check's zero, they were 0.20 V off. The measured values were interpolated or scaled from other doses, and the other elements and quantities are unchecked at this one. Measured with Al alone, in other stacks: +40 mV for each 10¹⁴/cm² (Suarez-Segovia et al., IEEE Electron Device Letters), and +0.12 V for 0.56 nm of its oxide (Zheng et al., IEEE Transactions on Electron Devices, 2022). Measured with Ta alone, in other stacks: about +0.1 V from a cap of unknown dose (Sato et al., VLSI Symposium 2008).", "limits": "There is no silicon channel, gate metal or fixed charge, and the layer was put at the interface by hand. The potentials have no explicit long-range electrostatics. PET-MAD's energies favour large dipoles more than r²SCAN's do, so it probably exaggerates differences between layers. The slab's free faces can set its gap. The melt's height is fixed by an assumed volume for each oxide, which the added thickness mostly repeats.", "note": "This is one small glass. Its step scatters from glass to glass by 0.6 to 1.2 V, depending on the layer, so only the mean of many is a prediction. A state's shares are as the DFT code divides it among the atoms, and another division would give other shares.", "zero_of_the_shifts": "The blank only adds HfO₂ to HfO₂, which should shift nothing, yet its vacuum step lies 0.41 ± 0.05 V from that of the stack with no layer, for an unknown cause. So the zero of these shifts is unsure by about that much, and those from the blank were mostly more negative than the measured ones.", "threshold_shift_of_all_cells_V": {"mean": 0.024, "standard_error": 0.073, "cells": 128, "mean_from_the_stack_with_no_layer": 0.434}, "r2SCAN": {"vacuum_step_hafnia_less_silica_eV": -0.609, "slab_gap_eV": 3.896, "highest_filled_state_shares": {"O": 0.95, "Si": 0.0, "Hf": 0.05, "Al": 0.0, "Ta": 0.0}, "lowest_empty_state_shares": {"O": 0.33, "Si": 0.01, "Hf": 0.03, "Al": 0.01, "Ta": 0.63}, "threshold_shift_V": -0.8, "largest_force_left_eV_per_angstrom": 0.273, "dopants": {"Al": {"effective_coordination_number": 4.45, "oxygen_bond_angstrom": 1.812, "share_of_its_oxygens_on_Si": 0.21, "share_of_its_oxygens_on_Hf": 0.62}, "Ta": {"effective_coordination_number": 4.75, "oxygen_bond_angstrom": 1.918, "share_of_its_oxygens_on_Si": 0.19, "share_of_its_oxygens_on_Hf": 0.46}}, "Si_O_Si_bridges": 43, "oxygens_on_one_Si": 10, "O_O_bonds": 0}, "structure_from_the_learned_potentials": {"cell_angstrom": [10.5, 10.5, 31.0], "elements": "O O Si O O O O O O O Si O O O Si Si O O Si Si O O Si Si O O Si O Si Si O Si Si Si Si Si O Si Si O Si O Si O O O O O Si O O O O O O Si O O O O O O O Si O O Si O O O O O Hf O O Hf O O O O O Hf Hf Hf O Hf O O O O Hf O O O Hf O O Hf Hf O O O O O O O Hf O O O Hf Hf Hf O O O O O O O O Hf O O O Hf Hf Hf O Hf O Hf O O Hf O O O O Hf Hf Hf O O O Al Al O Al O O O Al O O O O O Al O Ta O O Ta O O O O O Al Ta O Ta O O Ta Ta O O O", "tags": "010111010010110100001001011111000111000000000101000011110111110111111000211212212211112222212211112211211212211121122121221121121222211211221221111111111111111111111111111111111111", "positions_angstrom": [[8.918, 8.432, 8.672], [1.223, 8.62, 12.921], [9.775, 1.052, 7.438], [7.948, 10.198, 10.404], [9.758, 8.415, 11.16], [5.641, 0.639, 11.324], [4.837, 8.443, 8.27], [7.292, 8.472, 13.427], [6.283, 1.078, 8.885], [0.777, 1.049, 6.85], [6.401, 7.855, 12.23], [5.702, 6.305, 5.841], [0.741, 0.046, 11.22], [4.88, 6.446, 10.233], [7.134, 6.383, 6.713], [0.087, 9.413, 12.149], [3.78, 4.45, 5.586], [2.109, 9.531, 5.726], [1.842, 8.138, 6.567], [5.511, 2.351, 8.24], [6.058, 4.032, 16.376], [2.535, 3.349, 7.54], [4.111, 5.93, 6.237], [8.057, 3.806, 10.752], [6.579, 3.515, 8.017], [3.629, 8.862, 17.332], [0.546, 1.269, 10.192], [2.134, 6.268, 11.84], [8.45, 9.149, 14.284], [8.471, 8.683, 10.2], [4.159, 5.885, 7.861], [8.142, 3.76, 7.739], [2.794, 3.078, 9.109], [7.662, 3.989, 16.217], [2.489, 4.738, 11.583], [10.397, 3.291, 12.398], [8.94, 2.442, 7.138], [2.239, 0.499, 6.424], [9.228, 8.556, 7.081], [8.087, 7.658, 6.312], [5.133, 6.892, 8.704], [8.111, 5.044, 6.714], [3.501, 2.99, 6.275], [4.367, 2.756, 9.308], [4.866, 2.257, 6.765], [10.414, 2.426, 11.06], [2.849, 6.98, 5.918], [6.632, 4.556, 10.924], [3.508, 9.333, 8.599], [3.264, 0.193, 7.705], [6.653, 6.576, 8.256], [2.259, 8.384, 8.136], [7.27, 7.787, 10.842], [1.406, 3.913, 12.515], [10.149, 2.328, 13.708], [4.418, 10.104, 11.522], [0.204, 7.961, 6.624], [2.311, 4.309, 10.028], [7.67, 2.234, 10.878], [5.914, 6.368, 12.615], [5.061, 8.738, 12.083], [3.554, 0.278, 12.736], [8.663, 4.085, 9.25], [6.91, 0.92, 10.374], [3.583, 9.781, 10.162], [9.095, 4.224, 11.98], [5.366, 5.416, 11.415], [1.951, 1.765, 9.587], [8.219, 5.168, 15.295], [9.102, 10.183, 6.829], [2.8, 1.732, 5.493], [9.939, 0.973, 9.058], [10.294, 8.154, 25.08], [6.913, 0.136, 19.873], [8.665, 2.788, 21.51], [6.794, 2.906, 25.083], [3.436, 5.209, 20.099], [1.547, 4.2, 25.455], [3.294, 1.431, 23.693], [10.117, 0.002, 19.752], [10.292, 9.406, 23.497], [3.294, 2.905, 25.081], [5.229, 1.462, 19.616], [10.333, 9.204, 21.37], [0.466, 8.656, 17.459], [8.319, 6.667, 20.13], [8.544, 1.76, 25.507], [3.294, 6.682, 23.695], [6.795, 6.681, 23.695], [8.542, 9.449, 25.455], [8.544, 5.569, 23.982], [8.553, 0.125, 21.814], [10.295, 6.684, 23.691], [1.543, 1.758, 25.505], [1.362, 1.266, 19.892], [10.474, 2.88, 16.409], [1.909, 6.742, 18.624], [10.242, 4.034, 21.328], [3.294, 8.155, 25.082], [5.044, 1.759, 25.506], [1.384, 0.241, 21.78], [3.324, 1.361, 20.499], [10.293, 1.432, 23.694], [10.452, 0.13, 16.158], [6.711, 5.407, 19.965], [5.045, 7.009, 25.507], [9.005, 9.365, 17.18], [6.793, 9.404, 23.498], [10.293, 4.156, 23.5], [4.704, 6.631, 18.49], [6.862, 9.389, 21.406], [8.507, 1.358, 19.974], [6.795, 8.154, 25.082], [3.877, 7.694, 20.834], [1.406, 5.362, 21.866], [5.04, 4.2, 25.455], [8.54, 4.201, 25.457], [1.634, 4.186, 18.388], [6.794, 1.432, 23.695], [5.091, 10.352, 21.917], [8.546, 7.008, 25.507], [5.044, 0.319, 23.982], [8.501, 8.116, 21.508], [1.476, 2.925, 21.202], [3.294, 4.155, 23.497], [3.4, 3.639, 21.416], [6.849, 3.929, 21.335], [1.543, 0.319, 23.98], [5.114, 5.311, 21.893], [5.044, 5.569, 23.982], [5.043, 9.449, 25.455], [8.542, 0.32, 23.982], [6.794, 4.154, 23.499], [4.62, 9.881, 19.478], [3.25, 9.672, 21.242], [1.542, 9.45, 25.453], [8.243, 0.662, 17.681], [8.574, 5.362, 21.833], [3.294, 9.404, 23.498], [10.294, 2.905, 25.083], [2.01, 6.832, 20.67], [1.543, 5.57, 23.982], [1.543, 7.009, 25.507], [6.369, 7.858, 20.061], [0.163, 6.179, 14.152], [5.081, 6.308, 20.327], [0.162, 7.116, 18.336], [8.04, 10.364, 15.321], [1.144, 6.929, 13.04], [8.389, 4.008, 17.641], [4.088, 4.531, 11.918], [5.48, 1.381, 17.48], [9.551, 6.268, 15.444], [4.254, 3.123, 18.757], [2.073, 9.67, 19.427], [0.052, 7.522, 20.137], [6.598, 9.135, 17.269], [7.872, 2.457, 15.567], [6.664, 0.393, 16.588], [5.171, 2.733, 21.442], [9.604, 1.632, 15.399], [3.525, 4.759, 16.758], [2.521, 10.19, 15.524], [1.974, 9.853, 17.45], [6.939, 2.643, 19.696], [1.641, 8.344, 21.869], [10.186, 2.593, 19.383], [1.912, 1.157, 17.899], [3.709, 2.309, 15.316], [3.033, 5.402, 18.312], [10.344, 4.053, 17.994], [9.005, 8.069, 15.408], [3.813, 0.592, 14.608], [8.811, 7.67, 18.356], [10.348, 5.869, 17.024], [5.171, 8.49, 18.359], [4.492, 3.201, 16.894], [5.456, 0.098, 15.168], [9.834, 5.18, 19.605], [9.514, 9.906, 13.307]]}, "structure_after_r2SCAN": {"cell_angstrom": [10.5, 10.5, 31.0], "elements": "O O Si O O O O O O O Si O O O Si Si O O Si Si O O Si Si O O Si O Si Si O Si Si Si Si Si O Si Si O Si O Si O O O O O Si O O O O O O Si O O O O O O O Si O O Si O O O O O Hf O O Hf O O O O O Hf Hf Hf O Hf O O O O Hf O O O Hf O O Hf Hf O O O O O O O Hf O O O Hf Hf Hf O O O O O O O O Hf O O O Hf Hf Hf O Hf O Hf O O Hf O O O O Hf Hf Hf O O O Al Al O Al O O O Al O O O O O Al O Ta O O Ta O O O O O Al Ta O Ta O O Ta Ta O O O", "tags": "010111010010110100001001011111000111000000000101000011110111110111111000211212212211112222212211112211211212211121122121221121121222211211221221111111111111111111111111111111111111", "positions_angstrom": [[8.918, 8.432, 8.672], [1.252, 8.702, 12.868], [9.775, 1.052, 7.438], [8.023, 10.253, 10.376], [9.715, 8.341, 11.151], [5.7, 0.608, 11.328], [4.837, 8.443, 8.27], [7.25, 8.718, 13.287], [6.283, 1.078, 8.885], [0.777, 1.049, 6.85], [6.313, 7.989, 12.197], [5.702, 6.305, 5.841], [0.828, -0.114, 10.984], [4.865, 6.462, 10.23], [7.134, 6.383, 6.713], [0.109, 9.405, 12.022], [3.78, 4.45, 5.586], [2.109, 9.531, 5.726], [1.842, 8.138, 6.567], [5.511, 2.351, 8.24], [5.882, 4.75, 16.027], [2.535, 3.349, 7.54], [4.111, 5.93, 6.237], [8.046, 3.844, 10.742], [6.579, 3.515, 8.017], [3.465, 9.582, 17.235], [0.555, 1.239, 10.184], [2.19, 6.31, 11.808], [8.415, 9.499, 14.049], [8.448, 8.703, 10.192], [4.159, 5.885, 7.861], [8.142, 3.76, 7.739], [2.794, 3.078, 9.109], [7.479, 4.496, 15.953], [2.521, 4.773, 11.561], [10.402, 3.34, 12.377], [8.94, 2.442, 7.138], [2.239, 0.499, 6.424], [9.228, 8.556, 7.081], [8.087, 7.658, 6.312], [5.133, 6.892, 8.704], [8.111, 5.044, 6.714], [3.501, 2.99, 6.275], [4.367, 2.756, 9.308], [4.866, 2.257, 6.765], [10.431, 2.251, 11.219], [2.849, 6.98, 5.918], [6.651, 4.628, 10.95], [3.508, 9.333, 8.599], [3.264, 0.193, 7.705], [6.653, 6.576, 8.256], [2.259, 8.384, 8.136], [7.147, 7.91, 10.778], [1.422, 3.94, 12.457], [10.026, 2.6, 13.766], [4.378, 10.198, 11.513], [0.204, 7.961, 6.624], [2.346, 4.338, 10.008], [7.65, 2.278, 10.876], [5.899, 6.48, 12.605], [4.916, 8.803, 12.13], [3.491, 0.55, 12.577], [8.663, 4.085, 9.25], [6.941, 0.935, 10.367], [3.596, 9.828, 10.136], [9.16, 4.284, 11.86], [5.377, 5.478, 11.435], [1.928, 1.803, 9.582], [8.16, 5.604, 15.032], [9.102, 10.183, 6.829], [2.8, 1.732, 5.493], [9.939, 0.973, 9.058], [10.173, 9.017, 24.918], [6.867, 0.926, 19.639], [8.512, 3.662, 21.476], [6.672, 3.769, 24.92], [3.335, 5.925, 19.888], [1.425, 5.062, 25.292], [3.172, 2.294, 23.53], [9.992, 0.845, 19.669], [10.171, 10.268, 23.334], [3.172, 3.768, 24.918], [5.11, 2.27, 19.399], [10.274, 9.992, 21.211], [0.302, 9.198, 17.386], [8.158, 7.498, 20.028], [8.423, 2.623, 25.344], [3.172, 7.544, 23.532], [6.674, 7.544, 23.532], [8.421, 10.312, 25.292], [8.423, 6.431, 23.819], [8.386, 0.987, 21.708], [10.173, 7.546, 23.528], [1.421, 2.621, 25.342], [1.237, 2.093, 19.687], [10.284, 3.424, 16.36], [1.712, 7.226, 18.446], [10.113, 4.869, 21.189], [3.173, 9.018, 24.919], [4.922, 2.622, 25.344], [1.302, 1.051, 21.604], [3.19, 2.167, 20.26], [10.172, 2.295, 23.532], [10.417, 0.583, 16.044], [6.595, 6.188, 19.819], [4.923, 7.872, 25.344], [8.849, 9.831, 16.918], [6.672, 10.267, 23.336], [10.172, 5.019, 23.338], [4.756, 7.444, 18.306], [6.725, 10.235, 21.229], [8.389, 2.182, 20.031], [6.674, 9.016, 24.919], [3.764, 8.487, 20.573], [1.319, 6.176, 21.684], [4.918, 5.062, 25.293], [8.419, 5.064, 25.294], [1.41, 4.57, 18.307], [6.673, 2.294, 23.532], [4.973, 11.213, 21.737], [8.425, 7.871, 25.344], [4.922, 1.181, 23.819], [8.404, 9.006, 21.336], [1.322, 3.719, 21.073], [3.172, 5.018, 23.334], [3.23, 4.454, 21.308], [6.679, 4.75, 21.209], [1.421, 1.182, 23.817], [4.967, 6.163, 21.724], [4.922, 6.432, 23.82], [4.922, 10.312, 25.292], [8.421, 1.183, 23.819], [6.672, 5.017, 23.336], [4.518, 10.698, 19.326], [3.135, 10.485, 21.05], [1.42, 10.312, 25.29], [8.256, 1.293, 17.178], [8.472, 6.221, 21.676], [3.172, 10.266, 23.335], [10.172, 3.768, 24.92], [1.916, 7.622, 20.448], [1.422, 6.432, 23.82], [1.421, 7.871, 25.344], [6.272, 8.662, 19.966], [0.185, 6.351, 14.083], [4.97, 7.093, 20.113], [-0.035, 7.654, 18.243], [7.992, 10.758, 14.99], [1.24, 7.022, 13.004], [8.171, 4.54, 17.416], [4.116, 4.559, 11.925], [5.425, 2.139, 17.256], [9.49, 6.683, 15.243], [4.132, 3.877, 18.465], [1.908, 10.382, 19.279], [-0.066, 8.288, 19.989], [6.517, 9.879, 17.095], [7.599, 2.929, 15.377], [6.584, 1.12, 16.318], [4.992, 3.569, 21.26], [9.411, 2.074, 15.49], [3.288, 5.395, 16.554], [2.435, 10.829, 15.393], [1.758, 10.495, 17.295], [6.819, 3.425, 19.614], [1.557, 9.121, 21.696], [9.949, 3.383, 19.345], [1.717, 1.81, 17.702], [3.617, 2.914, 15.026], [2.722, 5.77, 18.174], [10.083, 4.69, 17.843], [8.986, 8.468, 15.22], [3.709, 1.148, 14.4], [8.632, 8.244, 18.172], [10.185, 6.424, 16.872], [5.063, 9.271, 18.193], [4.348, 3.876, 16.586], [5.36, 0.724, 14.991], [9.699, 5.973, 19.396], [9.537, 10.083, 13.049]]}, "run_times": ["melt and quench of 2 cells with the learned potential PET-MAD, 64 runs (180 atoms): 3,320 to 6,117 s each on 4 vCPUs (AMD EPYC, Intel Xeon).", "r²SCAN relaxation, 128 runs (180 atoms): 128 to 906 s each on 16 vCPUs (AMD EPYC, Intel Xeon).", "HSE06 single point, 4 runs (180 atoms): 454 to 671 s each on 16 vCPUs (AMD EPYC)."]}